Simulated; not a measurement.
{"formula": "Ca3SiO5", "space_group": "P6_3mc", "property": "electric field gradients and quadrupole couplings", "method": {"name": "r²SCAN", "program": "dft", "known_error": "In our tests on 74 crystals, 83 quadrupole couplings of various elements lay typically 10% from the measured ones, and within 25% four times in five, though small ones can be far off."}, "notes": ["The gradients are for atoms at rest. Vzz is the tensor's principal value of largest size. A coupling is the size of eQVzz/h, for the isotope's tabulated quadrupole moment Q (Stone, IAEA, INDC(NDS)-0833, 2021). A site's number counts its element's sites in the structure's order.", "The remaining notes are on the crystal's structure and ground state.", "The gap in r²SCAN is typically 20 to 30% too narrow, by our tests."], "structure": {"cell": {"a": 7.193, "c": 5.464}, "sites": [["Ca", "6c", 0.1511, 0.8489, 0], ["Si", "2b", "1/3", "2/3", 0.464], ["O", "2a", 0, 0, 0.2573], ["O", "2b", "1/3", "2/3", 0.161], ["O", "6c", 0.2095, 0.7905, 0.5631]], "relaxed_in": "r²SCAN", "starting_structure": "a calculated one from the Materials Project"}, "values": {"sites": {"Ca": {"Vzz_1e21_V_per_m2": -3.09, "asymmetry": 0.56, "isotope": "43Ca", "quadrupole_coupling_size_MHz": 3.05, "highest_NQR_line_MHz": 0.631}, "Si": {"Vzz_1e21_V_per_m2": 0.49, "asymmetry": 0.0}, "O1": {"Vzz_1e21_V_per_m2": -2.72, "asymmetry": 0.0, "Vzz_axis": "along c", "isotope": "17O", "quadrupole_coupling_size_MHz": 1.68, "highest_NQR_line_MHz": 0.505}, "O2": {"Vzz_1e21_V_per_m2": 4.18, "asymmetry": 0.0, "Vzz_axis": "along c (towards a neighbouring Si)", "isotope": "17O", "quadrupole_coupling_size_MHz": 2.59, "highest_NQR_line_MHz": 0.777}, "O3": {"Vzz_1e21_V_per_m2": 3.36, "asymmetry": 0.21, "Vzz_axis": "towards a neighbouring Si", "isotope": "17O", "quadrupole_coupling_size_MHz": 2.08, "highest_NQR_line_MHz": 0.618}}}, "ground_state": {"method": "r²SCAN", "program": "dft", "energy_above_hull_meV_per_atom": 28, "magnetic_order": "none"}, "notes_on_the_results": {"notes": ["By Löwdin's projections, O1's p orbital along the axis of Vzz holds 1.71 electrons, and the two across it 1.67 each on average; O2's p orbital along the axis of Vzz holds 1.65 electrons, and the two across it 1.76 each on average; O3's p orbital along the axis of Vzz holds 1.64 electrons, and the two across it 1.75 each on average. These counts move charge from anions to cations, so they compare only between sites with like neighbours, and to about 0.03 electron. In our tests an imbalance of under 0.2 electron followed the gradient poorly.", "The remaining notes are on the crystal's structure and ground state.", "Another structure of this formula, one from the Materials Project in space group P-1, lies 12 meV per atom below the crystal."]}, "run_times": {"this_property": ["r²SCAN single point with electric field gradients (18 atoms, 189 k-points): 14 s on 4 vCPUs (AMD EPYC).", "r²SCAN single point (18 atoms, 189 k-points): 20 s on 4 vCPUs (AMD EPYC).", "Together these used 2.3 vCPU-minutes."]}}